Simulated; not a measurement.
{"formula": "Rb2CO3", "space_group": "Pnma", "property": "spin–orbit splittings at the band edges", "method": {"name": "r²SCAN with spin–orbit coupling", "program": "dft", "known_error": "In our tests on 11 semiconductors with no atom heavier than tellurium, r²SCAN's split-off energies were typically 5% under the measured ones (in Carrier and Wei, arXiv:cond-mat/0403409), while its gaps are usually too narrow, and its spin splittings have had only one test against measurement (Sakano et al., arXiv:1205.3005)."}, "notes": ["The bands, and so the gap, were made self-consistent with spin–orbit coupling, with no atom moved.", "The crystal has an inversion, which with time reversal keeps every level twofold, so no band's spins are split.", "The remaining notes are on the crystal's structure and ground state.", "The gap in r²SCAN is typically 20 to 30% too narrow, by our tests."], "structure": {"cell": {"a": 7.484, "b": 5.952, "c": 9.98}, "sites": [["Rb", "4c", 0.0329, 0.25, 0.2265], ["Rb", "4c", 0.1841, 0.25, 0.5823], ["C", "4c", 0.2568, 0.25, 0.9176], ["O", "4c", 0.3221, 0.25, 0.0379], ["O", "8d", 0.2258, 0.0618, 0.8575]], "relaxed_in": "r²SCAN", "starting_structure": "a calculated one from the Materials Project"}, "values": {"r²SCAN_gap_without_the_coupling_eV": 3.9, "r²SCAN_gap_with_the_coupling_eV": 3.9, "valence_top_at": "Γ", "conduction_bottom_at": "Γ", "valence_spin_splitting_meV": 0, "valence_spin_splitting_coefficient_α_eV_Å": 0, "conduction_spin_splitting_meV": 0, "conduction_spin_splitting_coefficient_α_eV_Å": 0}, "ground_state": {"method": "r²SCAN", "program": "dft", "energy_above_hull_meV_per_atom": 0, "magnetic_order": "none"}, "notes_on_the_results": {"notes": ["Without the coupling, neither edge is a threefold level that lies clear of the other bands, so no split-off energy is given."]}, "run_times": {"this_property": ["r²SCAN+SOC single point with band energies (24 atoms, 24 k-points, with a search for the band edges over many further k-points): 20 s on 16 vCPUs (AMD EPYC)."]}}